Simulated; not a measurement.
{"formula": "InSe", "space_group": "P-6m2", "property": "orbital make-up of the electronic states", "method": {"name": "r²SCAN+rVV10, with Löwdin's projections of the states", "program": "our DFT code", "known_error": "In our tests on 61 crystals, our DFT code and VASP agreed within 0.05 eV on a centre and 1 point on a share nine times in ten, but another choice of orbitals often changes a share by 10 to 60% of itself, and typically moves a centre by 0.1 eV, or by 0.3 for an early metal's d and 0.7 for a metal's p."}, "notes": ["Our DFT code projects the states on free atoms' orbitals, made orthogonal by Löwdin's method, and our own script averages over energy, so counts and shares are approximate.", "A shell's centre is the mean energy of the middle 80% of its filled states, over all its element's atoms, and its marks are the means around their 10% and 90% points. Its count includes its share of the bonds, so a formally empty shell has one too.", "Energies are from the valence-band top, and states are counted down to −17 eV. A shell may have gaps between its marks, so its centre is a mean and needn't be a level. Weight in a distant band can pull a mark far out, and the centre too.", "The shares of the highest filled and the lowest empty state are means over any states that are degenerate with them. Those within 0.3 eV can differ, since a flatter band nearby can outweigh that state.", "The rest of the states lies in shells that aren't named, such as most elements' outer s, or in no orbital, as between the atoms.", "These states are calculated without spin–orbit coupling, which would split In 5p and Se 4p."], "caution": "Some of these results are doubtful; see the notes after them.", "values": {"filled_shells": {"In 5s": {"electrons_per_atom": 1.1, "centre_eV": -5.68, "lower_mark_eV": -10.0, "upper_mark_eV": -2.5}, "In 5p": {"electrons_per_atom": 1.7, "centre_eV": null, "lower_mark_eV": null, "upper_mark_eV": -1.4}, "Se 4p": {"electrons_per_atom": 4.5, "centre_eV": -2.85, "lower_mark_eV": -5.6, "upper_mark_eV": -1.4}}, "shares_within_0.3_eV_of_the_valence_band_top_percent": {"Se 4p": 73, "In 5p": 18, "In 5s": 6, "the rest": 4}, "shares_within_0.3_eV_of_the_conduction_band_bottom_percent": {"In 5s": 39, "Se 4p": 27, "In 5p": 15, "the rest": 19}, "shares_of_the_highest_filled_state_percent": {"Se 4p": 74, "In 5p": 19, "In 5s": 3, "the rest": 3}, "shares_of_the_lowest_empty_state_percent": {"In 5s": 42, "Se 4p": 21, "In 5p": 15, "the rest": 21}}, "structure": {"cell": {"a": 4.019, "c": 16.835}, "sites": [["In", "2g", 0, 0, 0.0827], ["In", "2h", "1/3", "2/3", 0.4173], ["Se", "2g", 0, 0, 0.342], ["Se", "2i", "2/3", "1/3", 0.158]], "relaxed_in": "r²SCAN+rVV10", "starting_structure": "a calculated one from the Materials Project"}, "ground_state": {"method": "r²SCAN+rVV10", "program": "our DFT code", "energy_above_hull_meV_per_atom": 0, "magnetic_order": "none"}, "notes_on_the_results": {"notes": ["Part of In 5p lies far down, among the s bands, which pull its lower mark down to −13.0 eV, and can pull its centre too, which comes out at −4.34 eV, so neither is given as a value.", "At the conduction-band bottom the band is so light that few k-points lie near it, so the shares within 0.3 eV of it may be off by 10 points.", "The remaining notes are on the crystal's structure and ground state.", "At its size, the gap in r²SCAN+rVV10 is typically 20 to 40% too narrow, by our tests, and can be under half the real one."]}, "run_times": {"this_property": ["Our DFT code, r²SCAN+rVV10 single point with density of states (8 atoms, 243 k-points, 1,024-point k-mesh for the density of states): 18 s on 16 vCPUs (AMD EPYC)."]}}